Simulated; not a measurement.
{"formula": "HfSiO4", "space_group": "I4_1/amd", "property": "a dopant's or impurity's charge states, levels and formation energy", "of": {"defect": "interstitial Ag"}, "series": ["Guests between the atoms in HfSiO4 (I4_1/amd)", "Ag between the atoms in different crystals"], "results": {"r²SCAN": {"method": {"name": "r²SCAN supercell at one k-point, searched from several starting structures in PBEsol, corrected for its size, and set against HSE06's band edges, with the energies of the states that are stable or nearly so from a larger supercell of 252 atoms", "program": "VASP 6.6.1 for the supercells and the alignment of the band edges, and our DFT code for the host's permittivities, gap in HSE06 and competing phases, with our own scripts for the search, the relaxations and the size correction", "known_error": "As it's run here, against 10 measured levels of interstitials (all in Si or Ge), this method was 0.08 eV off on average, or 7% of the gap (18% at worst), where guessing mid-gap is 27% off. Any that it didn't find in the gap (2) count as at its edge. That passed our mark. As it's run here, against 33 measured levels of 4d and 5d metals on a site (21 in Si or Ge), this method was 0.18 eV off on average, or 14% of the gap (35% at worst), and mostly too high, where guessing mid-gap is 26% off. Any that it didn't find in the gap (5) count as at its edge. That passed our mark. The tests of the method as it's run here weren't blind: the calculation, and our rules for which values count, were refined after results on those cases had been seen, though nothing was fitted to them. Formation energies were checked only for 8 interstitial 3d metals in Si, and were 0.43 eV (16%) from measured ones on average, and mostly too low.", "formation_energies": "They are VASP's, all lowered by 0.05 eV, which is our DFT code's difference from it on single points at a charge of +1, each with its own elements. That is because VASP's PAW files here are lighter. At a charge of −3 the shifted energy still lies about 0.19 eV below our DFT code's."}, "values": {"host_band_gap_in_HSE06_eV": 7.25, "stable_charges": [3, 2, 1, -1], "further_charges_may_be_stable": true, "transition_levels": [{"charges": "+3/+2", "above_valence_band_eV": 0.5, "below_conduction_band_eV": 6.74}, {"charges": "+2/+1", "above_valence_band_eV": 1.44, "below_conduction_band_eV": 5.8}, {"charges": "+1/-1", "above_valence_band_eV": 5.32, "below_conduction_band_eV": 1.93}], "formation_energy_with_fermi_level_at_valence_band_top_eV": {"+3": 0.02, "+2": 0.52, "+1": 1.96, "0": 7.57, "-1": 12.59}, "formation_energy_with_fermi_level_in_mid_gap_eV": 5.58, "growth_for_these_energies": {"favours_the_defect": "most", "chemical_potentials_from_elements_at_0_K_eV": {"Ag": 0.0}, "in_equilibrium_with": ["elemental Ag"]}, "unpaired_electrons": {"+3": 0, "+2": 1, "+1": 0, "-1": 0}, "capture_of_a_carrier": {"charge_before": -1, "captures": "hole", "zero_phonon_line_eV": 5.02, "relaxation_energy_eV": 1.87, "mean_phonon_energy_meV": 49, "huang_rhys_factor": null, "classical_barrier_to_nonradiative_capture_eV": 1.34, "emission_peak_if_radiative_eV": 3.16, "emission_width_at_300_K_eV": 0.83}}, "bader_charges": {"method": "Bader's partition of r²SCAN's density in our DFT code, on VASP's structures and spins, in units of e. They are usually much smaller than formal charges.", "by_the_cell's_charge": {"+3": {"guest": 1.09, "nearest_neighbours": [{"element": "O", "count": 6, "mean_charge": -1.38, "in_the_perfect_crystal": -1.53}]}, "+2": {"guest": 0.87, "nearest_neighbours": [{"element": "O", "count": 6, "mean_charge": -1.45, "in_the_perfect_crystal": -1.53}]}, "+1": {"guest": 0.55, "nearest_neighbours": [{"element": "Si", "count": 1, "mean_charge": 3.3, "in_the_perfect_crystal": 3.32}, {"element": "O", "count": 5, "mean_charge": -1.49, "in_the_perfect_crystal": -1.53}]}, "−1": {"guest": -0.29, "nearest_neighbours": [{"element": "Hf", "count": 1, "mean_charge": 2.64, "in_the_perfect_crystal": 2.81}, {"element": "Si", "count": 2, "mean_charge": 3.18, "in_the_perfect_crystal": 3.32}, {"element": "O", "count": 6, "mean_charge": -1.52, "in_the_perfect_crystal": -1.53}]}, "−3": {"guest": -0.19, "nearest_neighbours": [{"element": "Si", "count": 1, "mean_charge": 2.95, "in_the_perfect_crystal": 3.32}, {"element": "O", "count": 3, "mean_charge": -1.44, "in_the_perfect_crystal": -1.53}]}, "−4": {"guest": -0.12, "nearest_neighbours": [{"element": "Si", "count": 1, "mean_charge": 2.6, "in_the_perfect_crystal": 3.32}, {"element": "O", "count": 3, "mean_charge": -1.43, "in_the_perfect_crystal": -1.53}]}}}, "second_code": {"method": "Our DFT code repeated the stable states in r²SCAN as single points on VASP's structures and spins, with its own PAW files and its own energies of the elements. It then searched each for a lower electronic state, with the spin free and the atoms held. The structures, the band edges, any change in a larger supercell and any hydrogen-like estimate are taken from the first calculation, so those aren't checked.", "levels_above_valence_band": {"(+3/+2)": {"VASP_eV": 0.5, "dft_eV": 0.52, "difference_as_percent_of_the_gap": 0.3}, "(+2/+1)": {"VASP_eV": 1.44, "dft_eV": 1.45, "difference_as_percent_of_the_gap": 0.1}, "(+1/−1)": {"VASP_eV": 5.32, "dft_eV": 5.37, "difference_as_percent_of_the_gap": 0.8}}, "formation_energy_from_the_elements_in_mid_gap": {"VASP_eV": 5.63, "dft_eV": 5.58, "difference_as_percent": -0.9}, "search_by_charge": {"+3": "It found no state more than 0.05 eV lower.", "+2": "It found no state more than 0.05 eV lower.", "+1": "It found no state more than 0.05 eV lower.", "−1": "It found no state more than 0.05 eV lower.", "−3": "It found no state more than 0.05 eV lower.", "−4": "It found no state more than 0.05 eV lower."}}, "g0w0": {"method": "Our DFT code ran G₀W₀ from r²SCAN, without spin–orbit coupling, on the host's own cell, with a k-mesh of 3×3×3, and on the defect's closed shells, with the supercell's 96 sites and one k-point. A closed shell's quasiparticle gives the level with the atoms held, and our own code corrects that for the cell's size, taking its charge as a point. VASP's energy of the relaxation that follows is added where an electron leaves, and subtracted where one arrives. A level that takes several electrons at once is the mean of its steps. These levels weren't converged in the cell's size or checked against measurements, and a d or f level can depend strongly on the functional from which G₀W₀ starts.", "host's_gap_eV": 8.12, "levels": {"(+3/+2)": {"r²SCAN's_level_as_percent_of_HSE06's_gap": 7, "G₀W₀'s_level_above_its_valence_band_eV": 0.47, "as_percent_of_its_gap": 6, "steps": [{"from_charge": 3, "to_charge": 2, "G₀W₀'s_level_with_the_atoms_held_eV": 1.37, "r²SCAN's_relaxation_energy_eV": 0.83, "change_in_a_larger_supercell_eV": -0.07}]}, "(+2/+1)": {"r²SCAN's_level_as_percent_of_HSE06's_gap": 20, "G₀W₀'s_level_above_its_valence_band_eV": 1.41, "as_percent_of_its_gap": 17, "steps": [{"from_charge": 1, "to_charge": 2, "G₀W₀'s_level_with_the_atoms_held_eV": 0.43, "r²SCAN's_relaxation_energy_eV": 0.99, "change_in_a_larger_supercell_eV": -0.02}]}, "(+1/−1)": {"r²SCAN's_level_as_percent_of_HSE06's_gap": 73, "G₀W₀'s_level_above_its_valence_band_eV": 5.81, "as_percent_of_its_gap": 72, "steps": [{"from_charge": 1, "to_charge": 0, "G₀W₀'s_level_with_the_atoms_held_eV": 7.22, "r²SCAN's_relaxation_energy_eV": 0.94, "change_in_a_larger_supercell_eV": -0.07}, {"from_charge": -1, "to_charge": 0, "G₀W₀'s_level_with_the_atoms_held_eV": 3.45, "r²SCAN's_relaxation_energy_eV": 1.86, "change_in_a_larger_supercell_eV": 0.08}]}}}}, "HSE06": {"method": {"name": "HSE06 supercell at one k-point, with the atoms relaxed from where r²SCAN left them after a search in PBEsol, and corrected for its size, with r²SCAN's changes of energy in a larger supercell of 252 atoms", "program": "Our DFT code, after the semilocal runs in VASP 6.6.1, with our own scripts for the search, the relaxations and the size correction", "known_error": "As it's run here, against 9 measured levels of interstitials (all in Si or Ge), this method was 0.13 eV off on average, or 12% of the gap (28% at worst), where guessing mid-gap is 26% off. Any that it didn't find in the gap (2) count as at its edge. That missed our pass mark, since it lacked over a fifth of the levels. It gave no value for 1 more. As it's run here, against 33 measured levels of 4d and 5d metals on a site (21 in Si or Ge), this method was 0.12 eV off on average, or 10% of the gap (32% at worst), and mostly too high, where guessing mid-gap is 26% off. Any that it didn't find in the gap (6) count as at its edge. That passed our mark. The tests of the method as it's run here weren't blind: the calculation, and our rules for which values count, were refined after results on those cases had been seen, though nothing was fitted to them."}, "values": {"host_band_gap_eV": 7.25, "stable_charges": [3, 2, 1, -1], "further_charges_may_be_stable": true, "transition_levels": [{"charges": "+3/+2", "above_valence_band_eV": 0.18, "below_conduction_band_eV": 7.06}, {"charges": "+2/+1", "above_valence_band_eV": 1.26, "below_conduction_band_eV": 5.99}, {"charges": "+1/-1", "above_valence_band_eV": 5.44, "below_conduction_band_eV": 1.8}]}, "second_code": {"method": "For a random sample, VASP repeated this study in HSE06 with its own PAW files, from the same structures of r²SCAN's, which it relaxed. It shares the host's gap, the step from the supercell's k-point to the valence-band top, the permittivity and r²SCAN's changes in a larger supercell. It tried only the spins that r²SCAN had, and made no search for a lower state.", "levels_above_valence_band": {"(+3/+2)": {"dft_eV": 0.18, "VASP_eV": 0.14, "difference_as_percent_of_the_gap": -0.5}, "(+2/+1)": {"dft_eV": 1.25, "VASP_eV": 1.23, "difference_as_percent_of_the_gap": -0.4}, "(+1/−1)": {"dft_eV": 5.44, "VASP_eV": 5.4, "difference_as_percent_of_the_gap": -0.6}}, "formation_energy_from_the_elements_in_mid_gap": {"dft_eV": 5.69, "VASP_eV": 5.67, "difference_as_percent": -0.4}}}, "DD-RSH-CAM": {"method": {"name": "DD-RSH-CAM supercell at one k-point, with the atoms relaxed from where r²SCAN left them after a search in PBEsol, and corrected for its size, with r²SCAN's changes of energy in a larger supercell of 252 atoms", "program": "Our DFT code, after the semilocal runs in VASP 6.6.1, with our own scripts for the search, the relaxations and the size correction", "known_error": "As it's run here, against 9 measured levels of interstitials (all in Si or Ge), this method was 0.23 eV off on average, or 20% of the gap (54% at worst), and mostly too high, where guessing mid-gap is 26% off. Any that it didn't find in the gap (2) count as at its edge. That missed our pass mark, since it lacked over a fifth of the levels. It gave no value for 1 more. As it's run here, against 31 measured levels of 4d and 5d metals on a site (21 in Si or Ge), this method was 0.17 eV off on average, or 13% of the gap (32% at worst), and mostly too high, where guessing mid-gap is 25% off. Any that it didn't find in the gap (6) count as at its edge. That passed our mark. It gave no value for 2 more. The tests of the method as it's run here weren't blind: the calculation, and our rules for which values count, were refined after results on those cases had been seen, though nothing was fitted to them."}, "values": {"host_band_gap_eV": 8.89, "stable_charges": [3, 2, 1, -1], "further_charges_may_be_stable": true, "transition_levels": [{"charges": "+3/+2", "above_valence_band_eV": 0.89, "below_conduction_band_eV": 8.0}, {"charges": "+2/+1", "above_valence_band_eV": 2.18, "below_conduction_band_eV": 6.71}, {"charges": "+1/-1", "above_valence_band_eV": 6.71, "below_conduction_band_eV": 2.19}]}, "second_code": {"method": "For a random sample, VASP repeated this study in DD-RSH-CAM with its own PAW files, from the same structures of r²SCAN's, which it relaxed. It shares the host's gap, the step from the supercell's k-point to the valence-band top, the permittivity and r²SCAN's changes in a larger supercell. It tried only the spins that r²SCAN had, and made no search for a lower state.", "levels_above_valence_band": {"(+3/+2)": {"dft_eV": 0.89, "VASP_eV": 0.87, "difference_as_percent_of_the_gap": -0.2}, "(+2/+1)": {"dft_eV": 2.18, "VASP_eV": 2.15, "difference_as_percent_of_the_gap": -0.3}, "(+1/−1)": {"dft_eV": 6.71, "VASP_eV": 6.62, "difference_as_percent_of_the_gap": -1.0}}}}}, "formation_energy_from_the_elements_in_mid_gap": {"about": "The guest comes from its element at 0 K, and any atom that it replaces returns to its own, so no compound limits their chemical potentials. The Fermi level is in the middle of HSE06's gap, and each method has its own lowest charge there. The elements have r²SCAN's structures and magnetic orders in each method, but for weak moments and moves worth under 0.05 eV, and any change that r²SCAN found in a larger supercell is added in each. Unless it's noted otherwise, the r²SCAN and rev-vdW-DF2 values are VASP's, shifted by our DFT code's difference from it on single points in r²SCAN. The HSE06 value comes from the same code and supercells as its levels, with no dispersion forces. The rev-vdW-DF2 value comes from single points in VASP on r²SCAN's structures and spins, at each charge within 0.5 eV of the lowest in r²SCAN. HSE06's and rev-vdW-DF2's formation energies haven't been checked against measurements.", "r²SCAN": {"program": "VASP, shifted towards our DFT code", "charge": 1, "energy_eV": 5.58}, "HSE06": {"program": "our DFT code", "charge": 1, "energy_eV": 5.69, "by_charge_with_fermi_level_at_valence_band_top_eV": {"+3": 0.63, "+2": 0.81, "+1": 2.07, "−1": 12.96}}, "rev-vdW-DF2": {"program": "VASP, shifted towards our DFT code", "charge": 1, "energy_eV": 5.53}, "agreement": {"on_the_sign": "they agree", "spread_eV": 0.16, "spread_as_percent_of_the_mean_size": 3}}, "explaining_quantities": {"about": "These are for the first supercell, and the charges that came out stable, except those whose energy is only an estimate. Each functional relaxes from the last one's structure, and stops once it's predicted to gain under 8 meV more (16 in r²SCAN, after its first step), so distances may be a few hundredths of an Å off its own minimum, or still the last one's. One k-point can split bonds that should be equal, by as much as 6% for a soft centre in a narrow gap, and so a splitting of that size doesn't show a real distortion. A guest's move off its site may be false too. Orbitals are Kohn–Sham ones at the supercell's one k-point, which misses the band edges, and count from that functional's own valence-band top with no correction for the cell's charge, so they aren't transition levels. The nearest atoms needn't all be bonded.", "host_band_edges_on_r²SCAN's_structure_with_the_mean_potentials_aligned": {"r²SCAN": {"valence_band_top_eV": 0.0, "conduction_band_bottom_eV": 5.95}, "HSE06": {"valence_band_top_eV": -0.82, "conduction_band_bottom_eV": 6.43}}, "host_static_permittivity_in_r²SCAN_principal_values": [11.6, 11.6, 11.6], "r²SCAN": {"moments_and_shares": "within VASP's atomic spheres", "by_charge": {"+3": {"nearest_atoms_Å": {"O": [1.94, 1.95, 2.21, 2.25, 2.26, 2.28]}, "largest_move_of_a_host_atom_Å": 0.3, "the_cell's_moment_μB": 0, "highest_filled_orbital": {"eV": -0.11, "percent_on_the_guest": 6}, "lowest_empty_orbital": {"eV": 0.54}}, "+2": {"nearest_atoms_Å": {"O": [2.02, 2.02, 2.28, 2.29, 2.29, 2.34]}, "largest_move_of_a_host_atom_Å": 0.36, "the_cell's_moment_μB": 1, "moment_on_the_guest_μB": 0.4, "highest_filled_orbital": {"eV": 0.39, "percent_on_the_guest": 38}, "lowest_empty_orbital": {"eV": 1.23, "percent_on_the_guest": 48}}, "+1": {"nearest_atoms_Å": {"O": [2.13, 2.14, 2.19, 2.59, 2.61], "Si": [2.48], "Hf": [2.65]}, "largest_move_of_a_host_atom_Å": 0.34, "the_cell's_moment_μB": 0, "highest_filled_orbital": {"eV": 0.81, "percent_on_the_guest": 48}, "lowest_empty_orbital": {"eV": 5.44, "percent_on_the_guest": 17}}, "-1": {"nearest_atoms_Å": {"O": [2.26, 2.27, 2.37, 2.55, 2.72, 2.75, 2.76], "Si": [2.28, 2.68], "Hf": [2.53, 2.78]}, "largest_move_of_a_host_atom_Å": 1.44, "the_cell's_moment_μB": 0, "highest_filled_orbital": {"eV": 2.73, "percent_on_the_guest": 31}, "lowest_empty_orbital": {"eV": 5.61, "percent_on_the_guest": 6}}, "-3": {"is_settled": false, "nearest_atoms_Å": {"O": [2.16, 2.22, 2.36], "Si": [2.34], "Hf": [2.66]}, "largest_move_of_a_host_atom_Å": 1.35, "the_cell's_moment_μB": 0, "highest_filled_orbital": {"eV": 2.9, "percent_on_the_guest": 16}, "lowest_empty_orbital": {"eV": 5.85, "percent_on_the_guest": 6}}, "-4": {"is_settled": false, "nearest_atoms_Å": {"O": [2.12, 2.18, 2.39], "Si": [2.38], "Hf": [2.63]}, "largest_move_of_a_host_atom_Å": 1.32, "the_cell's_moment_μB": 1, "moment_on_the_guest_μB": 0.05, "highest_filled_orbital": {"eV": 4.74, "percent_on_the_guest": 12}, "lowest_empty_orbital": {"eV": 5.64, "percent_on_the_guest": 9}}}}, "HSE06": {"moments_and_shares": "Hirshfeld's and Voronoi's, in our DFT code", "by_charge": {"+3": {"nearest_atoms_Å": {"O": [1.92, 1.92, 2.17, 2.23, 2.24, 2.27]}, "largest_move_of_a_host_atom_Å": 0.28, "the_cell's_moment_μB": 0, "highest_filled_orbital": {"eV": -0.11, "percent_on_the_guest": 2}, "lowest_empty_orbital": {"eV": 1.61, "percent_on_the_guest": 37}}, "+2": {"nearest_atoms_Å": {"O": [2.0, 2.27, 2.28, 2.29, 2.31]}, "largest_move_of_a_host_atom_Å": 0.34, "the_cell's_moment_μB": 1, "moment_on_the_guest_μB": 0.44, "highest_filled_orbital": {"eV": 0.35, "percent_on_the_guest": 28}, "lowest_empty_orbital": {"eV": 2.49, "percent_on_the_guest": 45}}, "+1": {"nearest_atoms_Å": {"O": [2.13, 2.13, 2.17, 2.18, 2.59, 2.61], "Si": [2.47], "Hf": [2.64]}, "largest_move_of_a_host_atom_Å": 0.33, "the_cell's_moment_μB": 0, "highest_filled_orbital": {"eV": 0.76, "percent_on_the_guest": 37}, "lowest_empty_orbital": {"eV": 6.69, "percent_on_the_guest": 15}}, "-1": {"nearest_atoms_Å": {"O": [2.23, 2.27, 2.36, 2.54, 2.7, 2.79], "Si": [2.28, 2.65], "Hf": [2.55]}, "largest_move_of_a_host_atom_Å": 1.45, "the_cell's_moment_μB": 0, "highest_filled_orbital": {"eV": 3.19, "percent_on_the_guest": 26}, "lowest_empty_orbital": {"eV": 6.81, "percent_on_the_guest": 8}}, "-3": {"is_settled": false, "nearest_atoms_Å": {"O": [2.13, 2.21, 2.36], "Si": [2.35]}, "largest_move_of_a_host_atom_Å": 1.37, "the_cell's_moment_μB": 0, "highest_filled_orbital": {"eV": 3.33, "percent_on_the_guest": 18}, "lowest_empty_orbital": {"eV": 7.06, "percent_on_the_guest": 7}}}}, "DD-RSH-CAM": {"moments_and_shares": "Hirshfeld's and Voronoi's, in our DFT code", "by_charge": {"+3": {"nearest_atoms_Å": {"O": [1.89, 1.89, 2.14, 2.21, 2.22, 2.27]}, "largest_move_of_a_host_atom_Å": 0.27, "the_cell's_moment_μB": 0, "highest_filled_orbital": {"eV": -0.09, "percent_on_the_guest": 4}, "lowest_empty_orbital": {"eV": 3.29, "percent_on_the_guest": 40}}, "+2": {"nearest_atoms_Å": {"O": [2.0, 2.0, 2.26, 2.27, 2.28, 2.31]}, "largest_move_of_a_host_atom_Å": 0.34, "the_cell's_moment_μB": 1, "moment_on_the_guest_μB": 0.49, "highest_filled_orbital": {"eV": 0.14, "percent_on_the_guest": 20}, "lowest_empty_orbital": {"eV": 4.27, "percent_on_the_guest": 49}}, "+1": {"nearest_atoms_Å": {"O": [2.11, 2.12, 2.17, 2.17, 2.59, 2.61], "Si": [2.48], "Hf": [2.64]}, "largest_move_of_a_host_atom_Å": 0.32, "the_cell's_moment_μB": 0, "highest_filled_orbital": {"eV": 0.76, "percent_on_the_guest": 34}, "lowest_empty_orbital": {"eV": 8.37, "percent_on_the_guest": 14}}, "-1": {"nearest_atoms_Å": {"O": [2.24, 2.28, 2.37, 2.54, 2.69, 2.78, 2.79], "Si": [2.28, 2.67], "Hf": [2.57, 2.8]}, "largest_move_of_a_host_atom_Å": 1.47, "the_cell's_moment_μB": 0, "highest_filled_orbital": {"eV": 3.85, "percent_on_the_guest": 27}, "lowest_empty_orbital": {"eV": 8.47, "percent_on_the_guest": 8}}, "-3": {"is_settled": false, "nearest_atoms_Å": {"O": [2.14, 2.22, 2.36], "Si": [2.36]}, "largest_move_of_a_host_atom_Å": 1.39, "the_cell's_moment_μB": 0, "highest_filled_orbital": {"eV": 3.9, "percent_on_the_guest": 21}, "lowest_empty_orbital": {"eV": 8.69, "percent_on_the_guest": 8}}, "-4": {"is_settled": false, "nearest_atoms_Å": {"O": [2.11, 2.16, 2.38], "Si": [2.4], "Hf": [2.63]}, "largest_move_of_a_host_atom_Å": 1.33, "the_cell's_moment_μB": 1, "moment_on_the_guest_μB": 0.07, "highest_filled_orbital": {"eV": 5.79, "percent_on_the_guest": 9}, "lowest_empty_orbital": {"eV": 8.35, "percent_on_the_guest": 9}}, "-5": {"is_settled": false, "nearest_atoms_Å": {"Si": [2.33, 2.33], "O": [2.64, 2.64, 2.66, 2.66], "Hf": [2.7, 2.7]}, "largest_move_of_a_host_atom_Å": 1.39, "the_cell's_moment_μB": 2, "moment_on_the_guest_μB": 0.28, "highest_filled_orbital": {"eV": 6.29, "percent_on_the_guest": 17}, "lowest_empty_orbital": {"eV": 8.23, "percent_on_the_guest": 14}}}}}, "structure": {"host": {"relaxed_in": "r²SCAN", "relaxed_by": "our DFT code", "origin_choice": 2, "cell": {"a": 6.581, "c": 5.971}, "sites": [["Hf", "4a", 0, 0.75, 0.125], ["Si", "4b", 0, 0.25, 0.375], ["O", "16h", 0, 0.0654, 0.1948]], "starting_structure": "a measured one from the Crystallography Open Database"}, "defect_in_r²SCAN": {"supercell_vectors_Å": [[6.581, -6.581, 5.971], [6.581, 6.581, 5.971], [-6.581, -6.581, 5.971]], "the_16_nearest_atoms_from_the_guest_by_charge_Å": {"+3": [["O", 0.19, -1.92, -0.22], ["O", 0.19, 1.92, 0.24], ["O", 1.39, 0.45, -1.65], ["O", -1.89, -0.42, 1.15], ["O", 1.41, -0.46, 1.71], ["O", -1.93, 0.43, -1.14], ["Si", 1.56, 1.85, -0.78], ["Si", 1.56, -1.84, 0.81], ["Hf", -2.09, -1.79, -0.79], ["Hf", -2.09, 1.79, 0.8], ["O", -0.69, -1.63, -2.57], ["O", -0.69, 1.63, 2.59], ["O", 2.62, -1.74, -0.38], ["O", 2.62, 1.74, 0.4], ["Hf", 1.44, -1.73, -2.31], ["Hf", 1.44, 1.72, 2.33]], "+2": [["O", 1.99, 0.25, 0.23], ["O", -1.99, 0.25, -0.29], ["O", 0.42, -1.9, -1.18], ["O", -0.48, 1.45, 1.7], ["O", -0.42, -1.95, 1.13], ["O", 0.48, 1.45, -1.78], ["Si", -1.84, 1.57, 0.75], ["Si", 1.83, 1.57, -0.82], ["Hf", 1.78, -2.03, 0.76], ["Hf", -1.78, -2.02, -0.81], ["O", 1.63, -0.65, 2.56], ["O", -1.63, -0.65, -2.62], ["O", 1.71, 2.67, 0.34], ["Hf", 1.71, 1.47, 2.26], ["O", -1.71, 2.67, -0.4], ["Hf", -1.71, 1.47, -2.32]], "+1": [["O", 2.06, 0.36, -0.45], ["O", -0.34, -2.05, 0.5], ["O", -1.85, 0.48, -1.06], ["O", -0.46, 1.85, 1.09], ["Si", -1.75, 1.76, 0.02], ["O", 0.5, -1.73, -1.86], ["O", 1.73, -0.5, 1.9], ["Hf", 1.88, -1.87, 0.02], ["Si", 1.8, 1.61, -1.49], ["Si", -1.6, -1.79, 1.53], ["Hf", -1.64, -1.8, -1.52], ["Hf", 1.8, 1.64, 1.55], ["O", 0.5, 1.54, -2.48], ["O", -1.53, -0.49, 2.52], ["O", -2.77, -1.73, 0.41], ["O", 1.74, 2.79, -0.38]], "-1": [["O", 2.15, 0.26, 0.66], ["O", 0.75, -1.98, -0.82], ["Si", -1.51, 1.37, 1.03], ["O", 0.92, 1.59, -1.49], ["Hf", -1.49, -2.01, -0.4], ["O", -0.1, -2.04, 1.53], ["Si", 2.15, 1.54, -0.4], ["O", -0.17, 1.55, 2.23], ["O", -1.44, -0.66, -2.25], ["O", -2.68, 0.65, -0.08], ["Hf", -1.47, 1.47, -1.84], ["Hf", 1.99, -1.93, 1.13], ["O", -1.35, 2.71, 0.06], ["Si", 1.98, -1.9, -1.88], ["O", 2.04, 2.69, 0.73], ["Si", -1.31, -1.91, 2.6]], "-3, not settled": [["O", 0.1, 1.89, 1.03], ["O", -1.51, 0.61, -1.51], ["Si", -1.12, -1.7, 1.15], ["O", 2.19, 0.5, -0.7], ["Hf", 2.07, -1.66, -0.23], ["Hf", -1.29, -1.67, -1.73], ["O", -1.33, -0.43, 2.36], ["O", 2.23, -0.35, 1.68], ["O", 0.83, -1.66, -2.13], ["O", -0.39, -2.86, 0.04], ["O", -2.51, -1.59, 0.19], ["Hf", 2.06, 1.74, 1.32], ["Si", -2.24, 1.9, -0.71], ["O", -2.46, 1.74, 0.9], ["Si", 2.12, 1.74, -1.74], ["Hf", -1.17, 1.69, 2.65]], "-4, not settled": [["O", 1.78, 0.18, 1.13], ["O", 0.45, -1.54, -1.48], ["Si", -1.83, -0.9, 1.22], ["O", 0.31, 2.29, -0.61], ["Hf", -1.86, 1.86, -0.02], ["Hf", -1.84, -1.2, -1.65], ["O", -0.59, -1.23, 2.44], ["Si", 1.75, -2.21, -0.65], ["O", -1.87, 0.91, -2.09], ["O", -1.76, -2.36, 0.27], ["O", -0.54, 2.3, 1.78], ["Hf", 1.53, 2.13, 1.38], ["O", 1.57, -2.38, 0.97], ["O", -3.02, -0.24, 0.06], ["Si", 1.53, 2.2, -1.66], ["O", 1.51, 0.96, -2.72]]}}}, "notes": {"on all the methods": ["Charges from +3 to −5 were calculated, in a supercell of 96 atoms whose images lie 11.1 Å apart. There, at one mean-value k-point, away from Γ, VASP relaxed 272 defect structures with PBEsol, and then, with r²SCAN, the best at each charge that the defect held. A relaxation stops, often at its first step in the second functional, once it is predicted to gain under 4 meV more in the first or 8 meV in the second (16 after its first step), and that gain is counted. One that runs out of steps may have up to 50 meV left. The size correction (after Kumagai and Oba) uses a static permittivity of 11.6. Of the structures in PBEsol, 200 began from random places, at charges of +3, +2, +1, 0, −1, −2, −3, −4 and −5, and two of these came to no usable end. An earlier best structure at each such charge was also relaxed further in PBEsol, towards a tolerance of 0.2 meV. Where PBEsol left other forms near the best there, the lowest few were relaxed in r²SCAN too. Last, 13 in PBEsol began from the best structure of a nearby charge. That stage, with its finds carried to nearby charges, lowered the first supercell's own state by 0.06 eV at 0, 0.38 eV at −3 and 0.05 eV at −4. Since the first supercell's size can decide between close structures, one more of them, at a charge of −3, was relaxed in r²SCAN in a larger one too. No clearly lower state came of that.", "Only its likeliest places and some random ones were calculated, so a lower one may have been missed.", "A guest that takes a host atom's site, and leaves that atom between the others, can count as this defect too, but the search often misses such forms. The values aren't compared with those of the two as separate defects, which may cost less.", "Only the nearest neighbours are listed, so longer bonds may be left out.", "Every value leaves out spin–orbit coupling, which in r²SCAN hardly changes the host's gap.", "The host was relaxed with its symmetry kept. On a coarser k-mesh that both codes took, VASP's gap with the supercell's PAW files differs from our DFT code's in HSE06 by −0.108 eV (−1.5%), and in DD-RSH-CAM by −0.195 eV (−2.2%). The conduction-band bottom is set by our DFT code's gap, so depths below it from VASP's cells would change by as much against VASP's own.", "DD-RSH-CAM's share of exact exchange comes from the electronic permittivity in r²SCAN, and wasn't made self-consistent. Fitted to the screening in the random-phase approximation on r²SCAN's bands, its inverse range is 1.49 Å⁻¹.", "The search can still miss a lower structure. In 91 settled defects of a random sample, twelve further random starting structures at each charge that they held lowered the least energy at some Fermi level by over 0.1 eV in 11, in r²SCAN's first supercell. The median of those falls was 0.4 eV (17% of the gap), and the largest 1.9 eV. Counting unstable charges too, 27 of 424 states fell by over 0.1 eV. This record's search had one more round than was tested there, and how often that still misses a structure wasn't measured.", "At a charge of 0, −3 and −4, the search's last stage replaced its earlier state, for a gain of under 0.5 eV. That earlier state could still be the lower in a larger supercell or a hybrid.", "To scale any error here, 0.1 eV is 1.4% of this crystal's gap in HSE06. The tests and other runs of ours that the methods' notes cite mostly used earlier builds of the programs."], "on r²SCAN": ["Aligned by the mean electrostatic potential, HSE06's valence-band top lies 0.82 eV below r²SCAN's, and its conduction-band bottom 0.48 eV above r²SCAN's, whose gap is 5.95 eV with the supercell's settings. Unless it is said below, a deep level stays put while those edges move, so its depth changes by that edge's shift.", "With r²SCAN, VASP also relaxed the states that are stable or nearly so in a larger supercell, of 252 atoms whose images lie 14.5 Å apart, and corrected them likewise. That changed their energies by +0.02 eV at +3, −0.05 eV at +2, −0.06 eV at +1, −0.13 eV at 0, −0.04 eV at −1, −0.04 eV at −2, +0.01 eV at −3, +0.06 eV at −4 and +0.17 eV at −5. The results include those changes, while the structures and the relaxation that follows a capture are the first cell's. Any other charge takes the change of the nearest one that was repeated. Counting from the valence-band top, the first cell alone gave (+3/+2) at 0.57 eV; (+2/+1) at 1.46 eV; (+1/−1) at 5.31 eV; (−1/−3) at 6.29 eV; (−3/−5) at 7.18 eV. Not all of that is settled.", "The level (+1/−1) takes more than one electron at once (negative U), and there the charge 0 lies 0.29 eV higher.", "At a charge of +1, it has 5 O at 2.13 to 2.59 Å and 1 Si at 2.48 Å. At a charge of +2, with one unpaired electron and 40% of the atoms' spin on one Ag, it has 6 O at 2.02 to 2.34 Å. At a charge of +3, it has 6 O at 1.94 to 2.28 Å. At a charge of −1, it has 6 O at 2.26 to 2.75 Å, 2 Si at 2.28 to 2.68 Å and 1 Hf at 2.53 Å, and one O atom has moved 1.4 Å away from it. At a charge of −3, it has 3 O at 2.16 to 2.36 Å and 1 Si at 2.34 Å, and one O atom has moved 1.4 Å away from it.", "At a charge of −1 the defect can capture a hole from the valence-band top, which frees 5.02 eV. The atoms then move, by 8.4 amu^½ Å in mass-weighted distance, and give 1.87 eV to phonons, so the emission peaks at 3.16 eV. Of that relaxation, 0.34 eV is the correction for the cell's size, mostly for the ions' polarisation beyond it. The motion and its forces are only those within the cell. By the forces that set off that motion, the phonons' mean energy is 49 meV. That makes the band 0.72 eV wide at half its height in the cold, and 0.83 eV at 300 K. The two states' parabolas cross 1.3 eV up, which is the classical barrier to capture without light. Any error in HSE06's gap passes into these energies. This capture is at the level (0/−1), 5.02 eV above the valence-band top and 2.22 eV below the conduction-band bottom. That isn't among the levels above, since the state at a charge of 0 misses being stable by 0.29 eV where it comes nearest. In that state, with one unpaired electron and 66% of the atoms' spin on two Hf and one Ag, it has 5 O at 2.20 to 2.55 Å, 1 Si at 2.49 Å and 2 Hf at 2.60 to 2.66 Å. Stiff modes rule the phonons' mean energy, and far softer ones the atoms' motion, so that Huang–Rhys factor can't be trusted. This isn't the light of a transition within Ag's own d or f shells, which wasn't calculated. The hole is taken from its band's edge, though by this method it first traps itself in this crystal, by 0.36 eV, which would lower the zero-phonon line by as much. In our tests of an earlier version of this method in GaN, emission peaks were 0.15 to 0.9 eV too low, or 4 to 26% of its gap.", "Where Ag has a partly filled d or f shell, its levels are less sure, since r²SCAN misplaces such a shell.", "At a charge of −4 the last electron lies on the host, is repelled by the defect, and is bound by less than the conduction-band bottom moves from r²SCAN to HSE06, so that charge isn't counted. A charge more negative than −1 would be unusual for this defect, and isn't counted. Its last electrons may be trapped on the host's atoms beside it. Whether a charge more negative than −1 is stable isn't known, since that turns on an energy that this method can't give.", "These numbers aren't settled, and are only for information. With the Fermi level at the valence-band top, the formation energy came out at 19.10 eV at a charge of −2, 25.23 eV at −3, 32.45 eV at −4 and 39.74 eV at −5. Counted from the valence-band top, the runs put the level (−1/−3) at 6.32 eV and the level (−3/−4) at 7.23 eV.", "The size correction reaches 2.0 eV in the first supercell, so the energy at a charge of +3 is less sure. The level (+3/+2) lies inside r²SCAN's own valence band, and would leave the gap if it moved with that edge to HSE06's. By this method, the last hole at a charge of +3 is bound hardly more deeply, if at all, than one that traps itself in the perfect crystal, which gains 0.36 eV with its self-interaction avoided. So it may belong or pass to the host, and that charge may not be stable. HSE06 often makes so wide a gap too narrow, by a few tenths of an eV or, in the widest, by over 2 eV, so levels may lie further from one edge or both than is given, and one just inside the true gap may be missed. The edges' error also passes into the formation energies of charged states, and of those with a shallow or localised carrier.", "The search was cut short on the side of more negative charges, so one that isn't counted may be stable near the conduction band.", "The chemical potentials rest on energies at 0 K in r²SCAN, by our DFT code, of the elements, the host and any competing phases, each relaxed within its symmetry and searched for lower magnetic states in small cells. Those phases were picked from lists of known and predicted crystals by earlier calculations and learned potentials' estimates, so one may have been missed. Unmeasured cells that seem to be only the host with a little of the guest weren't counted."], "on HSE06": ["Our DFT code then relaxed the perfect cell and ten of the defect's structures in HSE06, on the same lattice. The perfect cell's atoms moved by up to 0.01 Å, which gained 0.07 eV, and the defect's structures were given the same moves beforehand. The valence-band top and the gap of 7.24 eV are HSE06's by our DFT code for the crystal's own cell, whose atoms were relaxed likewise, but on a k-mesh and with its symmetry kept. That hardly changed the gap.", "The study in r²SCAN has these doubts. At a charge of −4 the last electron lies on the host, is repelled by the defect, and is bound by less than the conduction-band bottom moves from r²SCAN to HSE06, so that charge isn't counted. A charge more negative than −1 would be unusual for this defect, and isn't counted. Its last electrons may be trapped on the host's atoms beside it. Whether a charge more negative than −1 is stable isn't known, since that turns on an energy that this method can't give. The hybrid started only from its structures, so a level beside a charge of −3 isn't settled here either.", "At each structure's end our DFT code searched for a lower electronic state, with the net spin free. The atoms were held in that search, so it can miss a state that is lower only once they have moved. For the states that count it found none more than 0.03 eV lower.", "With r²SCAN, VASP also relaxed the states that are stable or nearly so in a larger supercell, of 252 atoms whose images lie 14.5 Å apart, and corrected them likewise. That changed their energies by +0.02 eV at +3, −0.05 eV at +2, −0.06 eV at +1, −0.13 eV at 0, −0.04 eV at −1, −0.04 eV at −2, +0.01 eV at −3, +0.06 eV at −4 and +0.17 eV at −5. HSE06 wasn't run in that cell, and its energies at those charges are given the same changes. Any other charge takes the change of the nearest one that was repeated.", "As the Fermi level rises through the gap, the defect's charge seems to go from +3 to +2, then +1, then −1, then −3. (+3/+2) lies 0.18 eV above the valence-band top and 7.06 eV below the conduction-band bottom. (+2/+1) lies 1.26 eV above the valence-band top and 5.99 eV below the conduction-band bottom. (+1/−1) lies 5.44 eV above the valence-band top and 1.80 eV below the conduction-band bottom. It takes more than one electron at once (negative U), and there the charge 0 lies 0.32 eV higher. (−1/−3) isn't settled, and came out 6.38 eV above the valence-band top and 0.86 eV below the conduction-band bottom. It takes more than one electron at once (negative U), and there the charge −2 lies 0.23 eV higher.", "Counting from the valence-band top, the study from r²SCAN's energies, in the same gap, has (+3/+2) at 0.50 eV; (+2/+1) at 1.44 eV; (+1/−1) at 5.31 eV; (−1/−3) at 6.32 eV; (−3/−4) at 7.23 eV. Not all of that study's levels are settled.", "At a charge of +1, it has 5 O at 2.13 to 2.59 Å and 1 Si at 2.47 Å. At a charge of +2, with one unpaired electron and 44% of the atoms' spin on one Ag, it has 6 O at 2.00 to 2.31 Å. At a charge of +3, it has 6 O at 1.92 to 2.27 Å. At a charge of −1, it has 5 O at 2.23 to 2.70 Å, 2 Si at 2.28 to 2.65 Å and 1 Hf at 2.55 Å, and one O atom has moved 1.5 Å away from it. At a charge of −3, it has 3 O at 2.13 to 2.36 Å and 1 Si at 2.35 Å, and one O atom has moved 1.4 Å away from it.", "The defect's own relaxation in HSE06 gained 0.06 eV at +3, 0.02 eV at +2, 0.02 eV at +1, 0.03 eV at 0, 0.03 eV at −1, 0.03 eV at −2, 0.03 eV at −3, 0.03 eV at −4 and 0.03 eV at −5.", "The following capture's numbers are only for information, and aren't settled, since one of its two states isn't counted as stable. At a charge of −1 the defect can capture a hole from the valence-band top, which frees 5.12 eV. Of that relaxation, 0.35 eV is the correction for the cell's size, mostly for the ions' polarisation beyond it. The motion and its forces are only those within the cell. By the forces that set off that motion, the phonons' mean energy is 51 meV, and so the Huang–Rhys factor is 39. That makes the band 0.76 eV wide at half its height in the cold, and 0.87 eV at 300 K. The two states' parabolas cross 1.2 eV up, which is the classical barrier to capture without light. Any error in HSE06's gap passes into these energies. This capture is at the level (0/−1), 5.12 eV above the valence-band top and 2.12 eV below the conduction-band bottom. That isn't among the levels above, since the state at a charge of 0 misses being stable by 0.32 eV where it comes nearest. In that state, with one unpaired electron and 70% of the atoms' spin on two Hf, one Ag and one O, it has 5 O at 2.18 to 2.58 Å, 1 Si at 2.49 Å and 2 Hf at 2.60 to 2.66 Å.", "Where Ag has a partly filled d or f shell, its levels are less sure, since its starting structures and spins come from semilocal functionals, and a hybrid too can misplace such a shell. That near the valence-band top, and at so high a charge, (+3/+2) may not lie in the gap at all, given the error of the correction for the cell's size.", "In the study in r²SCAN, the last hole at a charge of +3 is bound hardly more deeply, if at all, than one that traps itself in the perfect crystal, which gains 0.36 eV with its self-interaction avoided. So it may belong or pass to the host, and that charge may not be stable. HSE06 often makes so wide a gap too narrow, by a few tenths of an eV or, in the widest, by over 2 eV, so levels may lie further from one edge or both than is given, and one just inside the true gap may be missed.", "The search was cut short on the side of more negative charges, so one that isn't counted may be stable near the conduction band."], "on DD-RSH-CAM": ["Our DFT code then relaxed the perfect cell and ten of the defect's structures in DD-RSH-CAM, on the same lattice. The perfect cell's atoms moved by up to 0.01 Å, which gained 0.30 eV, and the defect's structures were given the same moves beforehand. The valence-band top and the gap of 8.89 eV are DD-RSH-CAM's by our DFT code for the crystal's own cell, whose atoms were relaxed likewise, but on a k-mesh and with its symmetry kept. That narrowed the gap by 0.03 eV. DD-RSH-CAM's share of exact exchange falls from 100% at short range to 27% at long range, which is the inverse of the crystal's electronic permittivity, and is half way between at 0.3 Å. Where a band edge is made of d levels whose shell isn't full, DD-RSH-CAM's gap can be far too wide: by 1 to 3 eV in the monoxides from MnO to NiO (Liu et al., 2020, J. Phys.: Condens. Matter 32, 015502). In our tests it is 0.7 eV too wide in TiO₂, whose shell is empty, and in LiCoO₂, whose cobalt has no moment, it is 6.5 eV where HSE06 gives 4.2.", "The study in r²SCAN has these doubts. At a charge of −4 the last electron lies on the host, is repelled by the defect, and is bound by less than the conduction-band bottom moves from r²SCAN to HSE06, so that charge isn't counted. A charge more negative than −1 would be unusual for this defect, and isn't counted. Its last electrons may be trapped on the host's atoms beside it. Whether a charge more negative than −1 is stable isn't known, since that turns on an energy that this method can't give. The hybrid started only from its structures, so a level beside a charge of −3 isn't settled here either.", "At each structure's end our DFT code searched for a lower electronic state, with the net spin free. The atoms were held in that search, so it can miss a state that is lower only once they have moved. For the states that count it found none more than 0.03 eV lower.", "With r²SCAN, VASP also relaxed the states that are stable or nearly so in a larger supercell, of 252 atoms whose images lie 14.5 Å apart, and corrected them likewise. That changed their energies by +0.02 eV at +3, −0.05 eV at +2, −0.06 eV at +1, −0.13 eV at 0, −0.04 eV at −1, −0.04 eV at −2, +0.01 eV at −3, +0.06 eV at −4 and +0.17 eV at −5. DD-RSH-CAM wasn't run in that cell, and its energies at those charges are given the same changes. Any other charge takes the change of the nearest one that was repeated.", "As the Fermi level rises through the gap, the defect's charge seems to go from +3 to +2, then +1, then −1, then −3, then −4, then −5. (+3/+2) lies 0.89 eV above the valence-band top and 8.00 eV below the conduction-band bottom. (+2/+1) lies 2.18 eV above the valence-band top and 6.71 eV below the conduction-band bottom. (+1/−1) lies 6.71 eV above the valence-band top and 2.19 eV below the conduction-band bottom. It takes more than one electron at once (negative U), and there the charge 0 lies 0.25 eV higher. (−1/−3) isn't settled, and came out 7.56 eV above the valence-band top and 1.33 eV below the conduction-band bottom. It takes more than one electron at once (negative U), and there the charge −2 lies 0.19 eV higher. (−3/−4) isn't settled, and came out 8.45 eV above the valence-band top and 0.44 eV below the conduction-band bottom. (−4/−5) isn't settled, and came out 8.86 eV above the valence-band top and 0.03 eV below the conduction-band bottom.", "Counting from the valence-band top, the study from r²SCAN's energies, in HSE06's gap of 7.2 eV, has (+3/+2) at 0.50 eV; (+2/+1) at 1.44 eV; (+1/−1) at 5.31 eV; (−1/−3) at 6.32 eV; (−3/−4) at 7.23 eV. That puts (+3/+2) 6.74 eV, (+2/+1) 5.80 eV, (+1/−1) 1.93 eV, (−1/−3) 0.93 eV and (−3/−4) 0.02 eV below HSE06's conduction-band bottom. Not all of that study's levels are settled.", "At a charge of +1, it has 4 O at 2.11 to 2.17 Å and 1 Si at 2.48 Å. At a charge of +2, with one unpaired electron and 47% of the atoms' spin on one Ag, it has 6 O at 2.00 to 2.31 Å. At a charge of +3, it has 6 O at 1.89 to 2.27 Å. At a charge of −1, it has 5 O at 2.24 to 2.69 Å, 2 Si at 2.28 to 2.67 Å and 1 Hf at 2.57 Å, and one O atom has moved 1.5 Å away from it. At a charge of −3, it has 3 O at 2.14 to 2.36 Å and 1 Si at 2.36 Å, and one O atom has moved 1.4 Å away from it.", "The defect's own relaxation in DD-RSH-CAM gained 0.14 eV at +3, 0.05 eV at +2, 0.03 eV at +1, 0.05 eV at 0, 0.06 eV at −1, 0.07 eV at −2, 0.08 eV at −3, 0.07 eV at −4 and 0.05 eV at −5.", "The following capture's numbers are only for information, and aren't settled, since one of its two states isn't counted as stable. At a charge of −1 the defect can capture a hole from the valence-band top, which frees 6.46 eV. The atoms then move, by 8.6 amu^½ Å in mass-weighted distance, and give 2.20 eV to phonons, so the emission peaks at 4.26 eV. Of that relaxation, 0.36 eV is the correction for the cell's size, mostly for the ions' polarisation beyond it. The motion and its forces are only those within the cell. By the forces that set off that motion, the phonons' mean energy is 51 meV, and so the Huang–Rhys factor is 43. That makes the band 0.79 eV wide at half its height in the cold, and 0.91 eV at 300 K. The two states' parabolas cross 2.1 eV up, which is the classical barrier to capture without light. Any error in DD-RSH-CAM's gap passes into these energies. This capture is at the level (0/−1), 6.46 eV above the valence-band top and 2.43 eV below the conduction-band bottom. That isn't among the levels above, since the state at a charge of 0 misses being stable by 0.25 eV where it comes nearest. In that state, with one unpaired electron and 62% of the atoms' spin on two Hf and one Ag, it has 5 O at 2.18 to 2.56 Å, 1 Si at 2.52 Å and 2 Hf at 2.60 to 2.66 Å.", "Where Ag has a partly filled d or f shell, its levels are less sure, since its starting structures and spins come from semilocal functionals, and a hybrid too can misplace such a shell. That near the conduction-band bottom, and at so high a charge, (−4/−5) may not lie in the gap at all, given the error of the correction for the cell's size. At a charge of −5 the correction for the cell's size is 3.2 eV. It takes the charge as a point, and hasn't been tested here at so high a charge, so what rests on that state is less sure than usual. The search stops at a charge of −5, though the defect may have room for more electrons. So a level may be missing where the Fermi level is high.", "In the study in r²SCAN, the last hole at a charge of +3 is bound hardly more deeply, if at all, than one that traps itself in the perfect crystal, which gains 0.36 eV with its self-interaction avoided. So it may belong or pass to the host, and that charge may not be stable.", "No charge more positive than +3 was calculated, though it may reach one, so a level may be missing, and the formation energy too high."]}, "run_times": ["HSE06 single point, with a search for lower states, in our DFT code, 2 runs (96 to 97 atoms): 658 to 1,786 s each on 8 vCPUs (AMD EPYC, Intel Xeon).", "HSE06 relaxation, with a search for lower states, in our DFT code, 12 runs (96 to 97 atoms): 410 to 3,363 s each on 8 vCPUs (AMD EPYC, Intel Xeon).", "HSE06 band edges of the host in our DFT code (12 atoms): 18 s on 16 vCPUs (AMD EPYC).", "HSE06 relaxation of the host's own cell in our DFT code (12 atoms): 39 s on 8 vCPUs (AMD EPYC).", "HSE06 band edges of the host in our DFT code (12 atoms): 88 s on 8 vCPUs (Intel Xeon).", "DD-RSH-CAM single point, with a search for lower states, in our DFT code, 2 runs (96 to 97 atoms): 839 to 911 s each on 8 vCPUs (AMD EPYC, Intel Xeon).", "DD-RSH-CAM relaxation, with a search for lower states, in our DFT code, 12 runs (96 to 97 atoms): 620 to 6,886 s each on 8 vCPUs (AMD EPYC, Intel Xeon).", "DD-RSH-CAM band edges of the host in our DFT code (12 atoms): 33 s on 16 vCPUs (AMD EPYC).", "DD-RSH-CAM relaxation of the host's own cell in our DFT code (12 atoms): 637 s on 8 vCPUs (Intel Xeon).", "DD-RSH-CAM band edges of the host in our DFT code (12 atoms): 148 s on 8 vCPUs (Intel Xeon).", "HSE06 single point of a reference in our DFT code (1 atoms): 16 s on 8 vCPUs (AMD EPYC).", "r²SCAN single point, with a search for lower states, in our DFT code, 7 runs (96 to 97 atoms): 58 to 256 s each on 8 vCPUs (AMD EPYC, Intel Xeon).", "r²SCAN single point of a reference in our DFT code (1 atoms): 4 s on 8 vCPUs (AMD EPYC).", "G₀W₀ of the host in our DFT code (12 atoms): 10 s on 16 vCPUs (AMD EPYC).", "G₀W₀ of a doped supercell in our DFT code, 4 runs (97 atoms): 78 to 87 s each on 16 vCPUs (AMD EPYC)."]}